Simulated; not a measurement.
{"title": "SF₄ breaking its S–F bond, on bare tetragonal SrTiO₃(001), TiO₂-ended", "sort": "an etchant's dissociation", "process": "chemical etching, by neutral molecules or atoms in a vacuum, with no ions, light or solvent", "equation": "the surface + SF₄(g) → F (on 1 Ti) + SF₃ (on 1 O and 1 Ti)", "notation": "A star marks an atom that is bound to the rest of the solid, a dot a dangling bond, and (g) one molecule or atom in the gas.", "surface": "bare tetragonal SrTiO₃(001), TiO₂-ended.", "molecules": ["SF₄, sulfur tetrafluoride"], "series": [{"series": "A molecule breaks one of its bonds on a bare surface (the surface: bare tetragonal SrTiO₃(001), TiO₂-ended)", "what_changes": "the etchant", "here": "SF₄"}, {"series": "A molecule breaks one of its bonds on a bare surface (the etchant: SF₄)", "what_changes": "the surface and its site", "here": "bare tetragonal SrTiO₃(001), TiO₂-ended"}], "method": {"slab": "The slab was cut from the bulk crystal, with 5 planes, of which the lowest 2 are held. Its back is bare and relaxed. For this record DFT relaxed all but the 40 held atoms of the slab's 104 (Sr₁₆Ti₂₄O₆₄), in a periodic cell of 11.00 by 11.00 Å at 90° (1.21 nm²) that is 25 Å high.", "dft": "Plane-wave PAW DFT, with a cutoff of 570 eV (around which the plane waves fade out), a 2×2 mesh of k-points shifted from Γ by 0.5 and 0.5 of a step, Gaussian smearing of 0.01 eV and a dipole correction. Each gas is one molecule in a box, at the same cutoff. Structures were converged on r²SCAN+rVV10's own forces, to 0.03 eV/Å unless a doubt says otherwise, by our optimiser, in which a learned potential only chooses the next point. Each energy is then a single point with a search for lower electronic states, magnetic ones included. The values in HSE06-D3(BJ), rev-vdW-DF2, RPBE and ωB97M-V are such single points on r²SCAN+rVV10's structures, and not those methods' own minima or saddles. RPBE has no dispersion term, so can put a state that dispersion binds, as it does a large adsorbed molecule, far too high.", "search": "Paths were searched with the potential PET-MAD (PET-MAD-S 1.6, learned from r²SCAN without spin), with D3(BJ) added. From 4 choices of reacting atoms it relaxed 80 poses with the bonds half made, tried to climb from 16 of them to saddles, and drove the bonds from 10 other starts, and found 8 paths, repeats included. One of the lowest paths was then tried in DFT. A lower path, or another reaction altogether, may exist. Any barrier between the gas and the path's start wasn't searched for in DFT. Beside those counts, a second search from 40 new starts, with another learned potential, offered DFT no further path. The lowest product was sought from poses of the whole gas, and then by 642 relaxations in another learned potential, with the fragments set down at random sites or as in like cases' products. DFT relaxed 5 of the forms that those searches gave. The times that are listed leave out those searches' runs on the potentials.", "zero_point_terms": "They are harmonic, from the vibrations of 14 atoms at and around the reacting bonds, with all the others held."}, "known_errors": ["This sort of step hasn't been checked against measurements. Where 17 saddles from the same search were set against experiments, mostly for small molecules on silicon and metals, r²SCAN+rVV10's energy from the gas was off by 0.38 eV on average (70% of their mean size), and too low in 16.", "In a random 44 steps with a whole barrier, a harder search from another seed moved that by a mean 0.04 eV (3%), and lowered no highest saddle by over 0.05 eV, but in two it found only a barrier 0.3 or 0.5 eV (5 or 48%) higher. Of eight with a partial or stray path, it lowered one by 1.05 eV (75% of those barriers' mean). Of 11 with no barrier, it gave a saddle in one. ", "Energies are electronic ones, extrapolated to no smearing, with no zero-point, thermal or entropy terms and no spin–orbit coupling. They hold for this slab and coverage, and the slab's size wasn't varied for this case."], "doubts": ["This slab is the plain cut of the crystal's low-temperature form, and leaves out any reconstruction of the real face."], "reacting_bonds": {"mechanism_searched": "One S–F bond parts. The halves were drawn towards open atoms of the surface, but are free to end anywhere, or to part further.", "site_and_mechanism": "with F drawn to Ti and S to O", "bonds_to_break": ["F108–S105"], "pairs_that_the_search_drew_together": ["Ti81–F108", "O89–S105"]}, "outcome": "No barrier was found along this path. DFT followed it downhill to the reacted state. It starts 0.21 eV below the reactants apart, with the gas's nearest atom 3.6 Å from one of the surface's. The lowest product found with no other bond of the gas parted is F (on 1 Ti) + SF₃ (on 1 O and 2 Ti).", "values": [{"quantity": "barrier from the path's start to its end", "definition": "No saddle was found, in r²SCAN+rVV10. The other methods didn't test that.", "eV": {"r²SCAN+rVV10": 0.0}}, {"quantity": "reaction energy", "definition": "The energy of the path's end less that of the reactants apart. It's negative where the step releases energy. The product is the minimum in which this path ends, and may not be the lowest.", "eV": {"r²SCAN+rVV10": -1.95, "HSE06-D3(BJ)": -1.94, "rev-vdW-DF2": -1.71, "RPBE": -0.92, "ωB97M-V": -1.94}, "agreement": "The slab's 4 methods with dispersion agree on the sign, and span 0.24 eV, or 12% of r²SCAN+rVV10's value. RPBE, without dispersion, has the same sign as r²SCAN+rVV10.", "zero_point_term_to_add_eV": {"r²SCAN+rVV10": 0.03}}, {"quantity": "reaction energy to the lowest product found", "definition": "The energy of the same bond's splitting, to the lowest product of a separate search over sites and conformers, which a learned potential proposed and DFT relaxed. No path to that product was calculated. This case's series take this value. In it S105 is bonded to O89, F107, F109 and F108; F106 is bonded to Ti86.", "eV": {"r²SCAN+rVV10": -3.72, "HSE06-D3(BJ)": -3.72, "rev-vdW-DF2": -3.36, "RPBE": -2.5, "ωB97M-V": -3.76}, "agreement": "The slab's 4 methods with dispersion agree on the sign, and span 0.40 eV, or 11% of r²SCAN+rVV10's value. RPBE, without dispersion, has the same sign as r²SCAN+rVV10."}], "states": {"about": "All of these are r²SCAN+rVV10's, unless a key names another method. An atom's number is its place in the cell, and a bonded neighbour is any atom within about 1.3 times the sum of the covalent radii, which at a saddle can be a mere contact. Energies count from the surface before the step, with any arriving gas far away. A slab's gap and edges are those of the whole thin slab at its k-points, surface states and underside included, so they aren't the material's own. Those points omit Γ, so they can overstate even the slab's gap, and serve only to compare states. Where a molecule has no bound empty level, its LUMO is a state of its box. The dipole is the whole cell's, and is positive where its positive end is on top.", "in_order": [{"state": "the surface before the step", "is": "a minimum", "bonded_neighbours_Å": {"Ti81": "O89 1.85, O77 1.85, O101 1.86, O97 2.04, O93 2.05", "O89": "Ti81 1.85, Ti85 2.05, Sr65 2.65, Sr69 2.70"}, "bader_charges_e": {"Ti81": 2.29, "O89": -1.25}, "gap_eV": {"r²SCAN+rVV10": 1.88, "HSE06-D3(BJ)": 3.03}, "band_edges_from_the_vacuum_eV": {"r²SCAN+rVV10": {"highest_filled": -5.64, "lowest_empty": -3.76}, "HSE06-D3(BJ)": {"highest_filled": -6.31, "lowest_empty": -3.28}}, "dipole_e_Å": 0.0}, {"state": "the arriving gas", "is": "a molecule of SF₄", "lengths_Å": {"F108–S105": 1.66}, "bonded_neighbours_Å": {"S105": "F106 1.56, F107 1.56, F109 1.66, F108 1.66", "F108": "S105 1.66"}, "bader_charges_e": {"S105": 2.69, "F108": -0.66}, "homo_lumo_gap_eV": {"r²SCAN+rVV10": 5.69, "HSE06-D3(BJ)": 7.04}}, {"state": "the path's start", "is": "no minimum, but the point from which DFT's free relaxation began, as the potential's search placed it", "energy_eV": -0.21, "lengths_Å": {"F108–S105": 1.67, "Ti81–F108": 3.57, "O89–S105": 3.75}}, {"state": "the path's end", "is": "a minimum", "energy_eV": -1.95, "lengths_Å": {"F108–S105": 2.5, "Ti81–F108": 1.82, "O89–S105": 1.62}, "bonded_neighbours_Å": {"Ti81": "O93 1.81, O101 1.85, O97 2.06, O77 2.13, O89 2.31, F108 1.82", "O89": "S105 1.62, Ti85 2.17, Ti81 2.31, Sr65 3.12", "S105": "F107 1.58, F109 1.71, F106 1.72, O89 1.62", "F108": "Ti81 1.82"}, "bader_charges_e": {"Ti81": 2.35, "O89": -1.32, "S105": 2.49, "F108": -0.66, "sum over the atoms from the gas": -0.14}, "gap_eV": {"r²SCAN+rVV10": 1.86, "HSE06-D3(BJ)": 3.02}, "dipole_e_Å": -0.69, "other_bonds_since_the_reactants": "Ti85–F109 formed, and Ti81–O89 parted"}]}, "structures": {"about": "Positions in Å of the reacting groups and the atoms that hold them, with the vacuum along +z. The minima and saddles are r²SCAN+rVV10's. The slab is periodic in its plane, so two bonded atoms may be printed a cell apart.", "the path's start": "Sr65 2.72 -0.02 11.96; Sr69 -0.02 2.73 11.96; O77 2.74 2.75 11.86; Ti81 2.68 2.74 13.71; Ti85 -0.08 -0.01 13.70; O89 1.42 1.39 13.83; O93 4.19 4.12 13.77; O97 4.17 1.36 13.78; O101 1.43 4.13 13.80; S105 1.31 2.13 17.51; F106 0.74 3.29 18.38; F107 2.12 1.33 18.57; F108 2.68 3.06 17.27; F109 -0.03 1.23 17.94", "the path's end": "Sr65 2.73 0.00 11.94; Sr69 -0.01 2.76 11.96; O77 2.64 2.62 11.87; Ti81 2.87 2.97 13.96; Ti85 -0.18 -0.07 13.73; O89 1.37 1.28 14.43; O93 4.18 4.16 13.57; O97 4.14 1.36 13.69; O101 1.43 4.09 13.71; S105 1.29 1.19 16.05; F106 1.09 0.77 17.71; F107 2.56 0.25 16.11; F108 3.05 2.95 15.76; F109 0.11 -0.02 15.85"}, "run_times": ["search for the step's paths with the learned potential PET-MAD and D3(BJ) (109 atoms): 1,383 s on 16 vCPUs (AMD EPYC).", "starts for a second search with the learned potential PET-MAD and D3(BJ) (109 atoms): 336 s on 8 vCPUs (Intel Xeon).", "searches for saddles and their ends with a learned potential, and not DFT (109 atoms): 169 s on one shared H100.", "r²SCAN+rVV10 relaxation, with the learned potential PET-MAD choosing the steps, 7 runs (104 to 109 atoms): 122 to 866 s each on 16 vCPUs (AMD EPYC 9755, Intel Xeon, Intel Xeon 6975P-C).", "r²SCAN+rVV10 single point, with a search for lower electronic states, 9 runs (104 to 109 atoms): 248 to 1,116 s each on 16 vCPUs (AMD EPYC 9755, AMD EPYC 9R45, Intel Xeon, Intel Xeon 6975P-C, Intel Xeon Platinum 8488C).", "r²SCAN+rVV10 relaxation of a molecule in the DFT code, with the learned potential PET-MAD choosing the steps (5 atoms): 26 s on 8 vCPUs (AMD EPYC).", "r²SCAN+rVV10 single point of a molecule in the DFT code, with a search for lower electronic states (5 atoms): 24 s on 8 vCPUs (AMD EPYC).", "r²SCAN+rVV10 search for saddles and their ends in the DFT code, with the learned potential PET-MAD choosing the steps (109 atoms): 849 s on 16 vCPUs (Intel Xeon).", "rev-vdW-DF2 single point, with a search for lower electronic states, 3 runs (104 to 109 atoms): 142 to 197 s each on 16 vCPUs (AMD EPYC, Intel Xeon, Intel Xeon 6975P-C).", "RPBE single point, with a search for lower electronic states, 3 runs (104 to 109 atoms): 111 to 297 s each on 16 vCPUs (AMD EPYC, Intel Xeon, Intel Xeon 6975P-C).", "HSE06-D3(BJ) single point, with a search for lower electronic states (109 atoms): 34 s on one H100.", "ωB97M-V single point, with a search for lower electronic states (109 atoms): 81 s on one H100.", "rev-vdW-DF2 single point of a molecule in the DFT code, with a search for lower electronic states (5 atoms): 17 s on 8 vCPUs (AMD EPYC).", "RPBE single point of a molecule in the DFT code, with a search for lower electronic states (5 atoms): 8 s on 8 vCPUs (AMD EPYC).", "HSE06-D3(BJ) single point of a molecule in the DFT code, with a search for lower electronic states (5 atoms): 17 s on 8 vCPUs (AMD EPYC).", "ωB97M-V single point of a molecule in the DFT code, with a search for lower electronic states (5 atoms): 55 s on 8 vCPUs (AMD EPYC).", "HSE06-D3(BJ) single point, with a search for lower electronic states, 2 runs (104 to 109 atoms): 1,030 to 1,932 s each on 16 vCPUs (Intel Xeon, Intel Xeon 6975P-C).", "ωB97M-V single point, with a search for lower electronic states, 2 runs (104 to 109 atoms): 3,948 to 4,583 s each on 16 vCPUs (AMD EPYC, Intel Xeon).", "r²SCAN+rVV10 force constants by finite differences in the DFT code, 2 runs (104 to 109 atoms): 1,090 to 8,955 s each on 16 vCPUs (Intel Xeon).", "r²SCAN+rVV10 force constants by finite differences in the DFT code (5 atoms): 89 s on 8 vCPUs (AMD EPYC)."]}